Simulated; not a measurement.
{"formula": "YSe2", "space_group": "Immm", "property": "refractive index and optical absorption", "method": {"name": "r²SCAN+rVV10 by independent particles, moved to HSE06's gap, without excitons, local fields, phonons or spin–orbit coupling", "program": "dft", "known_error": "In our tests on 54 crystals with direct gaps over 1.2 eV, it missed the refractive index measured below the gap by 3% on average, while Abbe numbers were about a quarter too high, and absorption near the edge was often only half the measured."}, "notes": ["Local fields, which are strong in a molecule or a molecular ion, would lower the index most along its bonds, and can halve the birefringence.", "Coordinates of k are in the reciprocal axes of the conventional cell."], "caution": "Some of these results are doubtful; see the notes after them.", "structure": {"cell": {"a": 4.062, "b": 5.643, "c": 13.27}, "sites": [["Y", "4i", 0, 0, 0.3496], ["Se", "4g", 0, 0.2878, 0], ["Se", "4j", 0.5, 0, 0.2057]], "relaxed_in": "r²SCAN+rVV10", "starting_structure": "a calculated one from the Materials Project"}, "values": {"refractive_index_at_long_wavelengths": 2.72, "electronic_permittivity": 7.4, "refractive_index_at_589_nm": 2.93, "refractive_index_at_589_nm_by_polarisation": {"along a": 2.9, "along b": 3.08, "along c": 2.79}, "birefringence_at_long_wavelengths": 0.248, "birefringence_at_589_nm": 0.285, "abbe_number": null, "onset_of_direct_absorption_at_1_per_μm_eV": 1.67, "onset_above_band_gap_eV": 0.77, "onset_of_direct_absorption_at_10_per_μm_eV": 3.35, "direct_absorption_at_589_nm_per_μm": 1.9, "efficiency_of_an_ideal_solar_cell_0.5_μm_thick_by_direct_absorption_percent": 12.9}, "ground_state": {"method": "r²SCAN+rVV10", "program": "dft", "energy_above_hull_meV_per_atom": 41, "magnetic_order": "none"}, "notes_on_the_results": {"notes": ["Every transition is moved up by 0.57 eV, which makes the least direct gap 1.49 eV, as in HSE06. The band gap in HSE06 is 0.90 eV, and without phonons nothing is absorbed between the two.", "The transition across r²SCAN+rVV10's least direct gap, at a point near k = (0, 0.48, 0), is weak: its Kane energy 2|p|²/m is 0.17 eV, as a mean over polarisations (0.00 along a, 0.00 along b and 0.51 along c). The first transition at that point whose mean Kane energy is 1 eV or more lies 2.33 eV higher.", "Some polarisation reaches 1 per μm at 1.52 eV, and at 1.73 eV all of them do, a spread of 0.22 eV. By axis, it is first reached at 1.73 eV along a, 1.72 eV along b and 1.52 eV along c.", "Up to 8 eV, the mean ε₂, smoothed by 0.1 eV, has peaks of 0.69 at 1.9 eV and 17 at 4.7 eV.", "Light of 589 nm lies above the direct gap, so the index there is the real part of a complex one, which we haven't tested and which can change fast with the wavelength. The mean index rises by 0.0936 from 656 to 486 nm, for an Abbe number of 20.6, which doesn't count, since the crystal absorbs at or near those wavelengths.", "Sunlight (AM1.5G) offers 52.1 mA/cm² above the band gap of 0.90 eV, of which a film 500 nm thick on a mirror, with no reflection at its front, absorbs 23.6 by direct transitions. With only the radiative loss of a perfect absorber with that gap, a film's efficiency would be 12.9%. With so indirect a gap a real film also absorbs with a phonon's help, as silicon does, and could be far more efficient.", "The onsets share the error of HSE06's gap. In our tests on 27 semiconductors to which it gave under 1 eV, HSE06 missed the measured gap by 0.2 eV on average.", "The remaining notes are on the crystal's structure and ground state.", "Another structure of this formula, one built by analogy with a form of PmSe₂, in space group P2_1/c, lies 29 meV per atom below the crystal.", "In r²SCAN+rVV10, a gap as narrow as this crystal's is often half the real one, or less."]}, "run_times": {"this_property": ["HSE06 single point with band energies (6 atoms, 135 k-points, bands at 8 k-points): 18 s on 16 vCPUs (AMD EPYC).", "r²SCAN+rVV10 single point with independent-particle optics (6 atoms, 240 k-points, 120-point k-mesh for the optics, 82 bands, k·p interpolation between the k-points): 38 s on 4 vCPUs (AMD EPYC).", "r²SCAN+rVV10 single point with independent-particle optics (6 atoms, 240 k-points, 1 k-point for the optics, 20 empty bands): 20 s on 4 vCPUs (AMD EPYC).", "Together these used 8.7 vCPU-minutes."]}}